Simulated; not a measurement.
{"formula": "EuGaGe", "space_group": "P6_3/mmc", "property": "magnetic moments under pressure", "method": {"name": "r²SCAN, from cells of slightly less and more volume with the shape and atoms relaxed, at 0 K", "program": "dft", "known_error": "In our tests of r²SCAN on three strongly magnetic metals, the net moment's fall with pressure was within 12% of the measured one in two of them, but three times too small in YFe₂, and in 29 crystals whose d ln m/d ln V was 1 or more, another meta-GGA found no magnetic order in half, and typically differed by a factor of two in the rest."}, "notes": ["The remaining notes are on the crystal's structure and ground state.", "r²SCAN puts Eu's filled 4f levels too high, which narrows the gap of a compound of divalent Eu or closes it, and its volume can be 5% too small.", "r²SCAN can choose the wrong magnetic order in a metal."], "caution": "The crystal's structure or ground state is in some doubt; see the notes after the results.", "values": {"log_moment_slope_with_log_volume": 0.04, "hydrostatic_bulk_modulus_GPa": 52.4}, "structure": {"cell": {"a": 4.211, "c": 18.086}, "sites": [["Eu", "2a", 0, 0, 0], ["Eu", "2b", 0, 0, 0.25], ["Ga", "4f", "1/3", "2/3", 0.1451], ["Ge", "4f", "1/3", "2/3", 0.611]], "relaxed_in": "r²SCAN", "starting_structure": "a measured one from the Crystallography Open Database"}, "ground_state": {"method": "r²SCAN", "program": "dft", "energy_above_hull_meV_per_atom": 0, "magnetic_order": "antiferromagnetic"}, "notes_on_the_results": {"notes": ["With 2% less and more volume (steps of 0.02 in ln V), and the shape and atoms relaxed, in the same magnetic order, the pressure changes by +1.09 and −1.01 GPa, which is a bulk modulus of 52.4 GPa. Each 1% of volume changes a by 0.20% and c by 0.59%.", "The integral of the spin density's size, which is 2.37 μB per atom, changes by −0.09% when squeezed and by +0.08% when stretched, so d ln m/d ln V is 0.04.", "The remaining notes are on the crystal's structure and ground state.", "Learned potentials relaxed some other structures of this formula and put them higher, and DFT didn't calculate them, so one may still be lower."]}, "run_times": {"this_property": ["r²SCAN relaxation in a fixed cell, 8 runs (24 atoms, 160 k-points, spin-polarised): from 53 s (1 step) to 2.2 min (3 steps) on 16 vCPUs, summing to 11 min."]}}